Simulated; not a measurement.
{"formula": "LaHBr2", "space_group": "P6_3/mmc", "property": "Seebeck coefficient against doping and temperature", "of": {"carriers": "holes"}, "method": {"name": "Boltzmann equation at a constant relaxation time, on HSE06's bands with spin–orbit coupling", "program": "The DFT code and BoltzTraP2 26.3.1", "known_error": "In our only tests with gaps over 1 eV in r²SCAN, on three oxides and TiCoSb, whose gaps reach 2.2 eV, it fell short of all 14 measured coefficients, typically by a third. Our tests had bands that were fitted to HSE06's levels at fewer k-points. Our checks add no k-points between the lines that a note describes, so a value can occasionally be off by several times what they show, above all where many bands cross near an edge, as in a supercell."}, "notes": ["Each mass is that of one parabolic band with as many holes and the same conductivity or Seebeck coefficient.", "The values without an axis are for grains of all orientations side by side.", "While one sign of carrier conducts, the coefficient depends on how the relaxation time changes with energy, and not on its length. The second set of values has scattering in proportion to the density of states, which in doped crystals missed measurements by more, nearly always falling short, and sometimes had the wrong sign.", "Doping only moves the Fermi level in the static crystal's bands, which is crude at 10²¹ per cm³. Phonon drag and polarons are left out, and whether the crystal can be so doped or so heated isn't calculated.", "The remaining notes are on the crystal's structure and ground state.", "The gap of a halide in r²SCAN+rVV10 is typically 25 to 35% too narrow, by our tests."], "caution": "Some of these results are doubtful; see the notes after them.", "values": {"net_doping_per_cm3": [1e+18, 1e+19, 1e+20, 1e+21], "seebeck_coefficient_microvolt_per_K": {"300 K": [613, 415, 220, 86], "600 K": [708, 510, 314, 140], "900 K": [754, 556, 358, 168]}, "seebeck_coefficient_with_scattering_by_density_of_states_microvolt_per_K": {"300 K": [574, 376, 179, 37], "600 K": [652, 454, 259, 102], "900 K": [708, 510, 314, 136]}, "seebeck_coefficient_by_axis_microvolt_per_K": {"a": {"300 K": [624, 426, 230, 101], "600 K": [725, 527, 331, 156], "900 K": [769, 571, 373, 179]}, "c": {"300 K": [595, 397, 204, 52], "600 K": [670, 472, 275, 90], "900 K": [711, 513, 315, 124]}}, "conductivity_over_relaxation_time_1e18_per_ohm_m_s": {"300 K": [0.013, 0.13, 1.3, 11], "600 K": [0.012, 0.12, 1.2, 11], "900 K": [0.011, 0.11, 1.1, 9.9]}, "conductivity_over_relaxation_time_by_axis_1e18_per_ohm_m_s": {"a": {"300 K": [0.012, 0.12, 1.2, 12], "600 K": [0.012, 0.12, 1.2, 12], "900 K": [0.012, 0.12, 1.2, 12]}, "c": {"300 K": [0.015, 0.15, 1.4, 9.8], "600 K": [0.011, 0.11, 1.1, 7.8], "900 K": [0.0082, 0.082, 0.8, 6.2]}}, "fermi_level_below_the_valence_band_top_eV": {"300 K": [-0.12, -0.06, 0.0, 0.13], "600 K": [-0.3, -0.18, -0.06, 0.11], "900 K": [-0.5, -0.32, -0.14, 0.07]}, "conductivity_mass_in_electron_masses": {"300 K": [2.2, 2.2, 2.2, 2.6], "600 K": [2.4, 2.4, 2.4, 2.6], "900 K": [2.7, 2.7, 2.7, 2.9]}, "seebeck_mass_in_electron_masses": {"300 K": [2.5, 2.5, 2.5, 3.0], "600 K": [2.6, 2.6, 2.6, 2.8], "900 K": [2.5, 2.5, 2.5, 2.4]}, "highest_power_factor_over_relaxation_time_1e10_W_per_m_K2_s": {"300 K": 8.1, "600 K": 21, "900 K": 28}, "doping_at_that_power_factor_per_cm3": {"300 K": 1e+21, "600 K": 1e+21, "900 K": 9e+20}, "seebeck_coefficient_at_that_power_factor_microvolt_per_K": {"300 K": 86, "600 K": 140, "900 K": 174}, "with_a_coefficient_of_at_least_100_microvolt_per_K": {"highest_power_factor_over_relaxation_time_1e10_W_per_m_K2_s": {"300 K": null}, "doping_at_that_power_factor_per_cm3": {"300 K": null}, "seebeck_coefficient_at_that_power_factor_microvolt_per_K": {"300 K": null}}, "gap_of_these_bands_eV": 4.87}, "structure": {"cell": {"a": 4.096, "c": 13.96}, "sites": [["La", "2b", 0, 0, 0.25], ["H", "2c", "1/3", "2/3", 0.25], ["Br", "4f", "1/3", "2/3", 0.6103]], "relaxed_in": "r²SCAN+rVV10", "starting_structure": "a calculated one from the Materials Project"}, "ground_state": {"method": "r²SCAN+rVV10", "program": "dft", "energy_above_hull_meV_per_atom": 0, "magnetic_order": "none"}, "notes_on_the_results": {"notes": ["HSE06's levels were calculated at every k-point. A rough fit to them, from r²SCAN's bands, served only to choose the first of those k-points.", "The bands have a gap of 4.87 eV, against a gap of 4.19 eV in r²SCAN with spin–orbit coupling. HSE06 places f bands only roughly, so these results would be unreliable if the narrow f bands of La lay near a band edge, which this calculation doesn't tell.", "The sums count the calculated bands' states within 1.2 eV of the band edges, with BoltzTraP2's limit on the Fermi function's argument (fd._FD_XMAX) set to 60. For the second set, our script finds the mean squared velocity at each energy in bins of 0.005 meV, on up to eight randomly shifted k-meshes.", "BoltzTraP2 interpolated the bands from 140 k-points that symmetry leaves distinct, and misses further points near the edges by about 2 meV. The crystal's lattice planes lie up to 14.0 Å apart, so each k-point near a band edge was put on a line of 12 across the zone, at right angles to those planes. As a check, the sums were repeated with lines of half as many, and with a Fourier series that is smoother from one line to the next, each time with other random shifts. That changes the given tables of Seebeck coefficients and conductivities by 3% or less, with a coefficient's size taken as at least 86 μV/K and at most 500. Any that it changes by over 5%, or doesn't give, is null, as is an axis's coefficient wherever its conductivity is. So is any mass or power factor that rests on one, or itself changes by over 10%, or whose best doping isn't settled.", "The highest power factor is sought among the dopings of 10¹⁷ to 10²¹ per cm³ that give the coefficient the carriers' own sign, and leave the Fermi level within 0.5 eV of the gap. At 300 and 600 K it is still rising at one of those limits. At 300 K its coefficient is under 100 μV/K in size, so the carriers' own conduction of heat would leave a poor thermoelectric."]}, "run_times": {"this_property": ["r²SCAN single point, 2 runs (8 atoms): 8 s (72 k-points) and 9 s (243 k-points) on 4 vCPUs (AMD EPYC).", "r²SCAN single point with band energies, 2 runs (8 atoms, 72 k-points): 7 s (bands at 3 k-points) and 11 s (bands at 46 k-points) on 4 vCPUs (AMD EPYC).", "r²SCAN+SOC single point with band energies, 3 runs (8 atoms, 72 k-points): from 6 s (bands at 24 k-points) to 9 s (bands at 32 k-points) on 16 vCPUs (AMD EPYC), summing to 22 s.", "r²SCAN+SOC single point with band energies, 2 runs (8 atoms, 72 k-points, bands at 10 k-points): 10 to 11 s each on 4 vCPUs (AMD EPYC).", "Gaussian-process model of a hybrid's correction to the bands, 4 runs: 1 to 2 s each on 4 vCPUs (AMD EPYC), summing to 5 s.", "HSE06+SOC single point with band energies, 3 runs (8 atoms, 50 k-points, light settings): from 50 s (bands at 3 k-points) to 99 s (bands at 16 k-points) on 16 vCPUs (AMD EPYC), summing to 4.0 min.", "HSE06+SOC single point with band energies, 2 runs (8 atoms, 50 k-points, light settings): 3.8 min (bands at 71 k-points) and 6.3 min (bands at 89 k-points) on 16 vCPUs (Intel Xeon).", "BoltzTraP2, band interpolation and Boltzmann transport, 3 runs (8 atoms, 16 bands): from 52 s to 70 s (both of those: 140 irreducible k-points) on 4 vCPUs (AMD EPYC), summing to 3.1 min.", "Together these used 4.1 vCPU-hours."]}}